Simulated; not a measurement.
{"material": "amorphous TiO₂", "defect": "interstitial Na", "method": "These results are calculated by density functional theory, in the hybrid HSE06 unless a key names another functional. The film is modelled by 6 periodic cells, with no surface, which were chosen from 8 for a low energy and a wide gap. First the learned potential PET-MAD-S 1.6 quenched them from the melt at about 50 K/ps, with springs to keep hot anions from pairing. r²SCAN then aged each by keeping whichever of over 100 local disturbances lowered it, and r²SCAN+rVV10 relaxed it to zero stress. Plain r²SCAN then relaxed its atoms once more. Each site is a random hollow of a cell. The film only relaxes about the defect, and isn't melted or annealed with it, so an impurity that was there during growth may be bonded otherwise. The search can move the defect by a bond or more, and to another place at each charge. Our plane-wave PAW DFT code relaxed each charge at fixed volume and spin, first in r²SCAN (500 eV) from distorted starts and from the neighbouring charges' structures, and then in HSE06 (450 eV) from the best of those, at Γ. Spin–orbit coupling and zero-point motion are left out. Charged cells have Kumagai and Oba's correction, and vertical levels that of Gake et al., both in our own code, with the film's dielectric constants from perturbation theory in r²SCAN, at Γ in one to three of its cells.", "known_error": "In our tests, mostly on vacancies, H and main-group guests in oxides and nitrides, a site's thermodynamic level in HSE06 moved by 0.05 eV in VASP at the same structures (root mean square), by 0.2 in a cell four times as large, and by 0.2 with 60% more starts, which moved a mean of six sites by 0.1. Most hardly moved, and a few by 1 eV or more. Those starts moved HSE06's vertical levels by 0.4 eV, and formation energies in both HSE06 and r²SCAN by 0.2, apart from two sites in Si₃N₄. Where we compared them, HSE06's gaps of such cells lay from about 1.5 eV under measured ones (SiO₂ and AlN) to about 1 over (Nb₂O₅), so whether a level near an edge is in a real film's gap isn't settled.", "check_against_measurements": "In HSE06, eleven vertical levels in amorphous oxides were 0.9 eV from measured absorption, photoemission and detrapping energies (root mean square), which misses our bar of 0.6, though an absorption also has the attraction that these leave out. The error in a change was 1.2 eV, against 2.1 for predicting none. HSE06's thermodynamic levels in two silicate glasses failed against redox potentials in melts: under 80% of pairs were in order, and changes were worse than predicting none. A melt compensates each charge and these cells don't, and the errors follow the defect's charge, by about 1 eV for each unit.", "definitions": "A level is the Fermi level at which two relaxed charges are equal in energy, whatever barrier lies between them. A vertical level keeps the atoms of its first charge, and has no attraction between electron and hole. Each method's edges are its own highest filled and lowest empty levels of the same cell with nothing added. They can be tail states, and they and the film's own traps can lie on the miscoordinated atoms that a fast quench leaves. U is the level at which a charge gains an electron less that at which it loses one. It is given only at sites where every carrier is on or beside the defect, and the spin on the Na changes in both steps with no bond between anions made or broken, so its mean needn't be the difference of the mean levels. A carrier counts as spread if under about half of it lies in a sphere of 15 atoms' volume. So small a cell can't hold a shallow, hydrogen-like state. A state with no unpaired electron is spin-restricted. Each method has its own state of each charge, which is the lowest that it found, except that one with a spread carrier has to be 0.7 eV lower to count, and one with a carrier trapped elsewhere 0.5 eV. Charges that weren't tried can be lower, as the film itself can trap further carriers. A bond is any contact within 0.45 Å of the covalent radii's sum that no third atom bridges at over 80°. Formation energies have the Fermi level at the method's own valence edge, and exchange atoms with bcc Na. They leave out what the glass itself gained, where undoing the defect shows a gain. If the Na held all the change, its formal valence would be the charge. An atom's spin or share is that in its Voronoi cell.", "charges_tried": ["+1", "0"], "site": "6 of 6", "place_angstrom": [3.93, 6.35, 6.42], "the_host_cells_atoms_by_number_of_bonds_in_r2scan": {"O": {"2": 15, "3": 45, "4": 12}, "Ti": {"5": 8, "6": 23, "7": 5}}, "structure_before_relaxing_made_from_the_r2scan_host": {"lattice_angstrom": [[10.582, -0.169, -0.152], [-0.168, 10.951, 0.12], [-0.153, 0.122, 10.548]], "positions_angstrom": {"O1": [-0.01, 3.15, 8.22], "O2": [9.37, 5.27, 8.88], "O3": [4.66, -0.02, 1.69], "O4": [3.52, 3.83, 6.7], "O5": [1.16, 2.45, 2.52], "O6": [7.96, 3.39, 7.78], "O7": [9.93, 7.89, 6.51], "O8": [0.43, 7.26, 8.75], "O9": [1.83, 9.92, 9.15], "O10": [1.32, 9.81, 6.56], "O11": [4.61, 10.17, 10.16], "O12": [5.74, 5.97, 4.16], "O13": [5.62, 3.78, 8.56], "O14": [8.03, 3.57, 0.27], "O15": [0.67, 0.61, 4.63], "O16": [9.16, 1.46, 3.09], "O17": [7.42, 1.65, 5.21], "O18": [1.47, 5.74, 0.22], "O19": [4.72, 2.76, 0.78], "O20": [10.18, -0.33, 0.87], "O21": [1.76, 2.77, 5.14], "O22": [5.36, 8.09, 8.54], "O23": [0.26, 4.29, 3.61], "O24": [9.64, 9.71, 8.53], "O25": [5.68, 10.99, 4.35], "O26": [4.63, 3.5, 3.89], "O27": [6.1, 4.71, 1.46], "O28": [6.47, 1.17, 0.17], "O29": [2.71, 4.11, 1.88], "O30": [10.23, 8.82, 3.35], "O31": [8.55, 1.42, 9.38], "O32": [7.33, 10.29, 2.22], "O33": [3.77, 10.02, 7.43], "O34": [6.11, 7.77, 0.71], "O35": [7.59, 6.44, 2.45], "O36": [2.42, 8.8, 2.45], "O37": [0.41, 1.0, 9.59], "O38": [1.6, 11.02, 2.26], "O39": [7.51, 7.66, 5.13], "O40": [1.88, 4.78, 8.23], "O41": [8.64, 7.13, 0.03], "O42": [3.81, 5.35, 9.89], "O43": [2.73, 7.62, 7.74], "O44": [9.64, 6.5, 4.27], "O45": [8.19, 5.31, 6.35], "O46": [0.36, 5.3, 6.32], "O47": [4.0, 1.53, 8.75], "O48": [7.36, 9.68, 10.12], "O49": [9.75, 5.23, 1.09], "O50": [1.84, 1.57, 7.21], "O51": [6.51, 9.68, 6.74], "O52": [2.88, 5.04, 4.55], "O53": [3.11, 10.13, 4.9], "O54": [6.7, 5.86, 9.69], "O55": [5.56, 5.92, 6.8], "O56": [6.58, 1.99, 2.82], "O57": [8.51, 10.13, 4.84], "O58": [3.34, 1.38, 3.77], "O59": [4.65, 8.32, 5.73], "O60": [1.79, 7.45, 5.09], "O61": [7.66, 7.31, 7.89], "O62": [5.93, 3.48, 5.94], "O63": [0.57, 8.12, 0.8], "O64": [5.29, 8.68, 2.81], "O65": [2.96, 7.82, 10.3], "O66": [0.15, 3.09, 0.41], "O67": [2.66, 1.29, 0.13], "O68": [7.97, 4.11, 4.16], "O69": [9.87, 2.75, 5.64], "O70": [4.68, 1.25, 6.09], "O71": [1.31, 6.26, 2.64], "O72": [4.0, 6.35, 1.9], "Ti73": [6.78, 5.05, 8.0], "Ti74": [7.83, 5.43, 0.76], "Ti75": [2.17, 0.76, 5.47], "Ti76": [6.95, 7.91, 9.56], "Ti77": [10.16, 6.58, 10.28], "Ti78": [2.37, 7.3, 1.41], "Ti79": [5.65, 1.98, 4.56], "Ti80": [6.58, 2.72, 1.18], "Ti81": [0.74, 4.36, 1.75], "Ti82": [4.63, 4.91, 5.28], "Ti83": [11.09, 9.3, 1.92], "Ti84": [7.84, 5.87, 4.22], "Ti85": [0.95, 1.36, 0.87], "Ti86": [4.27, 4.63, 0.94], "Ti87": [-0.04, 2.32, 4.13], "Ti88": [3.79, 9.01, 8.99], "Ti89": [0.86, 6.01, 4.39], "Ti90": [5.02, 10.27, 5.98], "Ti91": [7.78, 0.33, 3.63], "Ti92": [4.69, 2.73, 7.41], "Ti93": [8.13, 3.26, 5.85], "Ti94": [9.2, 3.14, 9.23], "Ti95": [3.24, 10.59, 3.04], "Ti96": [9.7, 6.07, 7.18], "Ti97": [6.29, 7.83, 6.63], "Ti98": [2.78, 3.29, 3.62], "Ti99": [9.21, 8.47, 4.88], "Ti100": [4.68, 1.02, -0.04], "Ti101": [2.35, 6.23, 9.11], "Ti102": [1.21, 3.59, 6.98], "Ti103": [0.48, 9.05, 8.02], "Ti104": [9.09, -0.21, 9.76], "Ti105": [2.06, 0.79, 8.9], "Ti106": [2.75, 8.54, 6.1], "Ti107": [5.65, 6.99, 2.47], "Ti108": [5.99, 9.63, 1.24], "Na109": [3.93, 6.35, 6.42]}}, "gap_in_hse06_ev": 4.19, "gap_in_r2scan_ev": 2.93, "levels": [{"charges": "+1/0", "above_valence_edge_in_hse06_ev": 3.64, "below_conduction_edge_in_hse06_ev": 0.55, "above_valence_edge_in_r2scan_ev": 2.82, "notes_on_hse06": ["Here the spin changes on the atoms beside the Na, and hardly on the Na itself."]}], "vertical_levels": [{"from_charge": "0", "to_charge": "+1", "above_valence_edge_in_hse06_ev": 2.64, "below_conduction_edge_in_hse06_ev": 1.54}], "states_in_hse06": [{"charge": "+1", "unpaired_electrons": 0, "lowest_of_the_charges_tried_at_fermi_levels": "below 3.64 eV", "formation_energy_in_r2scan_ev": -3.54, "correction_included_in_hse06_ev": 0.16, "bonds_of_the_added_Na": "O at 2.26, O at 2.26, O at 2.28, O at 2.43, O at 2.59, O at 2.63 Å", "unpaired_electrons_tried_in_either_method": [0], "starts": {"HSE06": 2, "r²SCAN": 8}, "largest_force_ev_per_angstrom": 0.03, "relaxed_positions_of_atoms_that_moved_over_0.15_angstrom": {"O2": [9.35, 5.2, 9.05], "O3": [4.66, 0.15, 1.68], "O4": [3.09, 3.66, 7.24], "O7": [10.06, 7.67, 6.57], "O8": [0.3, 7.37, 8.97], "O10": [1.22, 9.72, 6.48], "O12": [5.78, 6.36, 4.0], "O13": [5.6, 3.91, 8.39], "O19": [4.83, 2.78, 0.57], "O23": [0.11, 4.3, 3.54], "O26": [4.93, 3.37, 3.54], "O28": [6.46, 0.97, 0.24], "O29": [2.87, 4.07, 1.88], "O30": [10.34, 8.94, 3.51], "O34": [6.1, 8.02, 0.69], "O35": [7.52, 6.52, 2.31], "O38": [1.75, 10.99, 2.25], "O40": [1.32, 5.25, 8.11], "O42": [3.6, 5.28, 9.8], "O44": [9.62, 6.63, 4.14], "O45": [8.57, 5.29, 6.56], "O46": [0.52, 5.12, 6.0], "O50": [1.71, 1.45, 7.15], "O52": [3.44, 4.81, 4.68], "O55": [5.84, 5.85, 6.6], "O56": [6.74, 1.87, 2.77], "O57": [8.59, 10.14, 4.98], "O58": [3.48, 1.39, 3.82], "O60": [1.9, 7.28, 5.14], "O62": [5.71, 3.34, 5.9], "O63": [0.51, 8.06, 1.04], "O64": [5.02, 8.91, 2.69], "O68": [7.49, 4.41, 4.42], "O71": [1.49, 6.09, 2.72], "O72": [4.07, 6.38, 1.76], "Ti73": [6.96, 5.14, 7.99], "Ti77": [10.06, 6.62, 10.46], "Ti82": [5.23, 4.79, 4.78], "Ti84": [7.79, 6.14, 4.07], "Ti89": [0.68, 6.04, 4.39], "Ti95": [3.38, 10.39, 2.99], "Ti96": [10.11, 5.87, 7.37], "Ti98": [3.01, 3.21, 3.59], "Ti99": [9.33, 8.52, 5.03], "Ti101": [2.19, 6.33, 9.27], "Ti107": [5.57, 7.27, 2.33], "Ti108": [6.07, 9.92, 1.17], "Na109": [3.42, 5.83, 6.72]}}, {"charge": "0", "unpaired_electrons": 1, "carriers": "on or beside the defect", "lowest_of_the_charges_tried_at_fermi_levels": "above 3.64 eV", "formation_energy_in_r2scan_ev": -0.73, "bonds_of_the_added_Na": "O at 2.09, O at 2.11, O at 2.34, O at 2.38, O at 2.50, O at 2.58, O at 2.61 Å", "atoms_with_most_spin": [{"atom": "Ti101", "spin": 0.79, "from_the_added_atom_angstrom": 2.6, "bonds": "O at 1.86, O at 1.97, O at 2.04, O at 2.06, O at 2.07, O at 2.11 Å"}], "other_minima": [{"uncorrected_energy_over_this_in_hse06_ev": -0.23, "unpaired_electrons": 1, "carriers": "some trapped elsewhere in the film"}, {"uncorrected_energy_over_this_in_hse06_ev": -0.06, "unpaired_electrons": 1, "carriers": "some trapped elsewhere in the film"}], "unpaired_electrons_tried_in_either_method": [1], "starts": {"HSE06": 3, "r²SCAN": 20}, "largest_force_ev_per_angstrom": 0.017, "relaxed_positions_of_atoms_that_moved_over_0.15_angstrom": {"O4": [3.72, 3.86, 6.66], "O13": [5.71, 3.88, 8.45], "O18": [1.32, 5.7, 0.34], "O42": [3.62, 5.26, 10.06], "O55": [5.79, 5.89, 6.68], "Ti73": [7.05, 5.1, 7.99], "Ti82": [4.72, 4.81, 5.16], "Ti101": [2.04, 6.29, 9.2], "Na109": [4.26, 5.69, 8.1]}}]}